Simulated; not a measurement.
{"formula": "ZnSiAs2", "space_group": "I-42d", "property": "elastic stiffness", "method": {"name": "r²SCAN, from the stresses under strains of about 1% with the atoms relaxed, at 0 K", "program": "dft", "known_error": "In our tests of r²SCAN on semiconductors and insulators without moments, the bulk modulus was typically 6% from the measured one (167 crystals), and the shear modulus 4%, mostly too high (57)."}, "notes": ["The constants are the independent ones, in Voigt's notation, with x along a and y in the plane of a and b.", "The first three moduli are a polycrystal's, as Hill's means of Reuss's and Voigt's bounds, and they give the sound speeds and the Debye temperature. The hydrostatic bulk modulus is a single crystal's, in the limit of zero pressure. The minimum conductivity is Cahill's estimate of what vibrations alone would carry in the same solid fully disordered, at high temperature, and isn't the crystal's.", "An elastically stable crystal can still have unstable vibrations.", "The remaining notes are on the crystal's structure and ground state.", "The gap in r²SCAN is typically 20 to 30% too narrow, by our tests."], "structure": {"cell": {"a": 5.606, "c": 10.926}, "sites": [["Zn", "4a", 0, 0, 0], ["Si", "4b", 0, 0, 0.5], ["As", "8d", 0.2628, 0.25, 0.125]], "relaxed_in": "r²SCAN", "starting_structure": "a calculated one from the Materials Project"}, "values": {"bulk_modulus_GPa": 77.0, "shear_modulus_GPa": 48.7, "young_modulus_GPa": 121, "poisson_ratio": 0.24, "elastically_stable": true, "elastic_constants_GPa": {"C11": 123, "C12": 52.2, "C13": 56.0, "C33": 119, "C44": 63.5, "C66": 60.9}, "density_g_per_cm3": 4.71, "hydrostatic_bulk_modulus_GPa": 77.0, "bulk_modulus_bounds_GPa": [77.0, 77.0], "shear_modulus_bounds_GPa": [46.4, 51.0], "universal_anisotropy_index": 0.49, "bulk_over_shear_modulus": 1.58, "young_moduli_along_x_y_z_GPa": [89.5, 89.5, 83.6], "linear_compressibilities_along_x_y_z_per_TPa": [4.34, 4.34, 4.3], "longitudinal_sound_speed_km_per_s": 5.49, "transverse_sound_speed_km_per_s": 3.22, "mean_sound_speed_km_per_s": 3.57, "debye_temperature_K": 382, "minimum_lattice_thermal_conductivity_W_per_m_K": 0.86}, "measured": ["The measured Debye temperature is 347 K, from the heat capacity (quoted by Toher et al., arXiv:1611.05714, 2016).", "Measured: Debye temperature 346.6 K (calorimetric, T to 0 K, heat capacity).", "Measured: Debye temperature 347 K (calorimetric, specific heat).", "Measured: Debye temperature 336 K (chalcopyrite).", "Measured: density 4.7 g/cm³ (chalcopyrite)."], "ground_state": {"method": "r²SCAN", "program": "dft", "energy_above_hull_meV_per_atom": 0, "magnetic_order": "none"}, "run_times": {"this_property": ["r²SCAN relaxation in a fixed cell for the elastic constants, 2 runs (8 atoms, 5×5×5 k-mesh, 5 steps): 16 to 18 s each on 16 vCPUs (AMD EPYC).", "r²SCAN relaxation in a fixed cell for the elastic constants, 2 runs (8 atoms, 5×5×5 k-mesh, 5 steps): 31 to 67 s each on 4 vCPUs.", "Together these used 16 vCPU-minutes."]}}